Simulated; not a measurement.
{"formula": "EuB2S4", "space_group": "P2_1/c", "property": "orbital make-up of the electronic states", "method": {"name": "r²SCAN, with Löwdin's projections of the states", "program": "our DFT code", "known_error": "In our tests on 61 crystals, our DFT code and VASP agreed within 0.05 eV on a centre and 1 point on a share nine times in ten, but another choice of orbitals often changes a share by 10 to 60% of itself, and typically moves a centre by 0.1 eV, or by 0.3 for an early metal's d and 0.7 for a metal's p."}, "notes": ["Our DFT code projects the states on free atoms' orbitals, made orthogonal by Löwdin's method, and our own script averages over energy, so counts and shares are approximate.", "A shell's centre is the mean energy of the middle 80% of its filled states, over all its element's atoms, and its marks are the means around their 10% and 90% points. Its count includes its share of the bonds, so a formally empty shell has one too.", "Energies are from the valence-band top, and states are counted down to −12 eV, or −17 for Eu 5d, B 2p and S 3p. A shell may have gaps between its marks, so its centre is a mean and needn't be a level. Weight in a distant band can pull a mark far out, and the centre too.", "The shares of the highest filled and the lowest empty state are means over any states that are degenerate with them. Those within 0.3 eV can differ, since a flatter band nearby can outweigh that state.", "The rest of the states lies in shells that aren't named, such as most elements' outer s, or in no orbital, as between the atoms. Most metals' empty p shells aren't projected on, so their neighbours' counts and shares take in part of that weight.", "The d shell of Eu is wide enough to take in part of the neighbours' states, so its weight in the filled states can be too high.", "These states are calculated without spin–orbit coupling, which would split Eu 4f.", "The remaining notes are on the crystal's structure and ground state.", "r²SCAN can make the volume of a compound of divalent Eu 5% too small.", "r²SCAN puts europium's filled 4f states too high, so the real gap may be much wider than r²SCAN's.", "r²SCAN can choose the wrong magnetic order, or give one to a crystal that really has none."], "structure": {"cell": {"a": 6.427, "b": 14.094, "c": 6.101, "beta": 109.85}, "sites": [["Eu", "4e", 0.189, 0.1032, 0.3007], ["B", "4e", 0.2697, 0.7273, 0.8247], ["B", "4e", 0.4671, 0.5836, 0.5729], ["S", "4e", 0.0821, 0.7395, 0.0106], ["S", "4e", 0.2629, 0.0067, 0.8584], ["S", "4e", 0.3728, 0.5984, 0.8365], ["S", "4e", 0.4696, 0.1963, 0.0566]], "relaxed_in": "r²SCAN", "starting_structure": "a measured one from the Crystallography Open Database"}, "values": {"filled_shells": {"Eu 5d": {"electrons_per_atom": 1.2, "centre_eV": null, "lower_mark_eV": null, "upper_mark_eV": -2.6}, "Eu 4f": {"electrons_per_atom": 7.0, "centre_eV": -0.08, "lower_mark_eV": -0.1, "upper_mark_eV": 0.0}, "B 2p": {"electrons_per_atom": 2.3, "centre_eV": null, "lower_mark_eV": null, "upper_mark_eV": -4.2}, "S 3p": {"electrons_per_atom": 4.4, "centre_eV": -4.79, "lower_mark_eV": -8.4, "upper_mark_eV": -2.6}}, "shares_within_0.3_eV_of_the_valence_band_top_percent": {"Eu 4f": 98, "S 3p": 1}, "shares_within_0.3_eV_of_the_conduction_band_bottom_percent": {"Eu 5d": 33, "B 2p": 16, "S 3p": 14, "Eu 4f": 2, "the rest": 35}, "shares_of_the_highest_filled_state_percent": {"Eu 4f": 96, "S 3p": 3, "Eu 5d": 1}, "shares_of_the_lowest_empty_state_percent": {"Eu 5d": 37, "S 3p": 15, "B 2p": 7, "Eu 4f": 6, "the rest": 35}, "other_spins_edge_below_the_valence_band_top_eV": 1.98, "other_spins_edge_above_the_conduction_band_bottom_eV": 0.14, "top_and_bottom_have_opposite_spins": false}, "ground_state": {"method": "r²SCAN", "program": "our DFT code", "energy_above_hull_meV_per_atom": 0, "magnetic_order": "ferromagnetic"}, "notes_on_the_results": {"notes": ["Part of Eu 5d lies far down, among the s bands, which pull its lower mark down to −15.1 eV, and can pull its centre too, which comes out at −5.78 eV, so neither is given as a value.", "Part of B 2p lies far down, among the s bands, which pull its lower mark down to −15.1 eV, and can pull its centre too, which comes out at −8.42 eV, so neither is given as a value."]}, "run_times": {"this_property": ["Our DFT code, r²SCAN single point with density of states (28 atoms, 60 k-points, 360-point k-mesh for the density of states, spin-polarised): 2.6 min on 16 vCPUs (AMD EPYC)."]}}